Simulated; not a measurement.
{"molecule": "InBr3(py)", "what": "The cross section and rate for the ionisation of tribromo(pyridine)indium by electrons, with its polarisability, in the gas", "formula": "C5H5Br3InN", "ligands": {"py": "pyridine"}, "about": "Each species is calculated as one molecule in vacuum, in its lowest form found. Molecules are chosen to fill series, and some have never been made.", "series": ["The ions of MBr3(py), in the gas", "The ions of In(py)X3, in the gas", "The ions of InBr3L (L neutral), in the gas"], "method": {"structure": "The lowest form found of the neutral, a singlet, from starts that the learned potential OrbMol-v2 proposed. It was relaxed in ωB97X-D3(BJ), in PySCF.", "cross_section": "The binary-encounter-Bethe (BEB) model of Kim and Rudd (Phys. Rev. A 50, 3954), a formula with no fitted constant, on the binding and kinetic energies of Hartree–Fock orbitals from PySCF 2.15.1. Those are in def2-TZVP. The level with the largest share (92%) of the orbital that ωB97X-D3(BJ)'s ion lacks is moved to ωB97M-V's vertical ionisation energy, as is any that lies above that, and the others keep Hartree–Fock's energies, which are often too deep. The rates depend strongly on those levels, so they're rougher than the peak. It's the total over all the ions that a collision gives, but leaves out excitation followed by autoionisation. Orbitals of like energies are listed together. Atoms beyond Ne have that basis uncontracted, and SBKJC core potentials, after Huo and Kim (Chem. Phys. Lett. 319, 576). Ionisation from those cores is left out.", "on_G₀W₀'s_levels": "The same sum, on ωB97X-D3(BJ)'s orbitals in that basis, with their binding energies from PySCF's G₀W₀ (density-fitted, by analytic continuation), and with no level moved. Each estimates a band of the photoelectron spectrum, without spin–orbit coupling, though beyond about 20 eV a real band often breaks up into satellites. Levels that DFT puts deeper than 40 eV only keep DFT's energies, and are marked so. A level's make-up is Löwdin's, in the free atoms' orbitals.", "dipole_and_polarisability": "ωB97M-V without its VV10 term, in PySCF, with all electrons in x2c-TZVPPall and diffuse functions. The polarisability is the electronic part alone, from the dipole in small static fields."}, "checks_against_measurements": ["On 13 measured peak cross sections of main-group molecules (etchants, CO2 and halides of Si, Ga, Ge and Sn), BEB on Hartree–Fock's levels is off by a mean of 1.54 Å² (20.6%), and it misses the limits that were set beforehand (20% in values, 50% in their differences, and 85% of those with the right sign). Its mean signed error is -9.8%, and its largest is 3.71 Å². Its differences between related molecules are 38% off, and 10 of the 11 that are clearly not zero have the right sign. On those 13, BEB on G₀W₀'s levels is off by 22.7%, and misses the limits too. On 7 more (alcohols, oxides of nitrogen and C2H2), which are too few to judge, the two are off by 12.5% and 20.6%, or 16.1% and 19.5% with a rough value for SiMe4.", "The rates, and the cross sections away from the peak, aren't checked.", "On 240 measured photoelectron bands up to 20 eV, of 50 small closed-shell molecules with no metal (matched in order), G₀W₀ is off by a mean of 0.24 eV (1.6%) and at most 1.0 eV, which passes the limit of 3% that was set beforehand. On 58 measured first bands of closed shells, many with heavy atoms, G₀W₀ is off by a mean of 0.15 eV (1.3%) and at most 0.5 eV, which passes the limit of 3% that was set beforehand. Radicals' aren't checked.", "On 16 measured polarisabilities (of hydrides, halides, three metallocenes and OsO4), ωB97M-V is off by a mean of 0.31 Å³ (3.6%), which passes the limit of 6% that was set beforehand, as do its trends. It had no case like this one, so this counts as unchecked."], "vertical_ionisation_energy_eV": {"ωB97M-V": 9.84, "PBE0-D3(BJ)": 9.39, "r²SCAN-D4": 9.13, "B2GP-PLYP-D3(BJ)": 9.82}, "Hartree–Fock_orbitals_[binding_eV,kinetic_eV,electrons]": [[10.8, 19.5, 6, "moved to the ionisation energy"], [10.8, 25.3, 2], [11.0, 20.6, 4], [11.2, 19.4, 2], [11.9, 24.5, 2], [12.2, 18.9, 2], [12.4, 25.4, 2], [13.2, 34.2, 2], [15.0, 30.8, 2], [15.6, 38.3, 2], [16.7, 29.9, 2], [17.7, 34.6, 4], [19.0, 35.1, 2], [19.6, 42.4, 2], [21.2, 28.1, 2], [24.9, 43.0, 4], [26.7, 30.8, 4], [27.2, 25.5, 2], [29.0, 121.4, 4], [29.5, 104.7, 6], [29.7, 47.0, 2], [31.1, 45.8, 2], [36.3, 49.7, 2], [98.5, 89.6, 6], [145.7, 59.6, 2], [307.9, 435.9, 10], [425.9, 601.9, 2]], "BEB_cross_section_Å²": {"10 eV": 0.0849, "12 eV": 1.72, "15 eV": 5.71, "20 eV": 11.7, "30 eV": 19.5, "50 eV": 25.8, "70 eV": 26.9, "100 eV": 25.8, "200 eV": 20.2, "500 eV": 11.8, "1000 eV": 7.17}, "its_peak": {"eV": 69, "Å²": 26.9}, "BEB_rate_coefficient_for_Maxwellian_electrons_m³_per_s": {"kT = 2 eV": {"value": 9.1e-16, "with_the_methods'_highest_and_lowest_ionisation_energies": [9.1e-16, 1.2e-15]}, "kT = 3 eV": {"value": 7.1e-15, "with_the_methods'_highest_and_lowest_ionisation_energies": [7.1e-15, 8.6e-15]}, "kT = 5 eV": {"value": 4.3e-14, "with_the_methods'_highest_and_lowest_ionisation_energies": [4.3e-14, 4.8e-14]}, "kT = 10 eV": {"value": 2e-13, "with_the_methods'_highest_and_lowest_ionisation_energies": [2e-13, 2.2e-13]}}, "on_G₀W₀'s_levels": {"G₀W₀_levels_[binding_eV,kinetic_eV,electrons,make-up]": [[10.1, 19.8, 8, "98% Br 4p"], [10.4, 20.2, 4, "92% Br 4p"], [11.0, 30.6, 2, "95% C 2p"], [11.3, 20.4, 4, "82% Br 4p"], [12.0, 32.3, 2, "59% C 2p, 24% N 2p"], [12.0, 38.9, 2, "30% N 2p, 26% Br 4p"], [14.0, 28.0, 2, "33% Br 4p, 30% C 2p"], [14.4, 38.7, 2, "61% C 2p, 29% H 1s"], [15.2, 31.3, 2, "59% C 2p, 36% N 2p"], [16.1, 34.5, 4, "54% C 2p"], [17.4, 35.9, 2, "41% C 2p, 37% H 1s"], [17.6, 42.8, 2, "74% C 2p"], [19.1, 28.4, 2, "51% C 2p, 23% H 1s"], [21.9, 44.2, 4, "42% C 2p, 29% C 2s"], [22.9, 51.7, 4, "60% Br 4s, 32% In 4d"], [23.4, 52.2, 2, "56% Br 4s, 33% In 4d"], [24.9, 120.2, 4, "98% In 4d"], [25.1, 80.5, 6, "65% In 4d, 30% Br 4s"], [25.6, 45.8, 2, "58% C 2s"], [26.6, 46.0, 2, "54% C 2s, 26% C 2p"], [30.7, 50.4, 2, "39% N 2s, 32% C 2s"], [86.1, 89.8, 6, "100% In 4p", "DFT's"], [129.2, 60.4, 2, "99% In 4s", "DFT's"], [281.7, 435.4, 10, "99% C 1s", "DFT's"], [394.6, 601.3, 2, "100% N 1s", "DFT's"]], "BEB_cross_section_Å²": {"12 eV": 2.03, "15 eV": 6.43, "20 eV": 13.1, "30 eV": 21.9, "50 eV": 28.6, "70 eV": 29.6, "100 eV": 28.3, "200 eV": 22.1, "500 eV": 12.9, "1000 eV": 7.81}, "its_peak": {"eV": 68, "Å²": 29.6}, "BEB_rate_coefficient_for_Maxwellian_electrons_m³_per_s": {"kT = 2 eV": 1e-15, "kT = 3 eV": 8e-15, "kT = 5 eV": 4.8e-14, "kT = 10 eV": 2.3e-13}, "agreement": "Its first level, at 10.03 eV, is 1% above ωB97M-V's vertical ionisation energy without its spin–orbit shift. Its peak is 10% above that on Hartree–Fock's levels, and its rate at kT = 3 eV is 12% above theirs."}, "in_ωB97M-V": {"dipole_moment_D": 8.44, "mean_polarisability_Å³": 24.6}, "atoms_in_ωB97X-D3(BJ)_Å": "In 0.000 0.000 0.000; Br -1.806 -1.430 0.847; Br -0.676 2.032 -1.204; Br 2.033 0.070 1.379; C 0.345 -1.006 -2.962; C 0.743 -1.810 -4.025; C 1.583 -2.893 -3.767; C 2.000 -3.134 -2.457; C 1.560 -2.283 -1.451; N 0.750 -1.248 -1.709; H -0.305 -0.138 -3.099; H 0.396 -1.585 -5.035; H 1.912 -3.545 -4.581; H 2.660 -3.968 -2.213; H 1.862 -2.412 -0.408", "run_times": ["ωB97X-D3(BJ) relaxations of a neutral species, with its vibrations, and its single points in four functionals and with spin–orbit coupling, and its ions at that structure, its Hartree–Fock orbitals and its dipole in small fields, in PySCF (15 atoms): 1,108 s on 16 vCPUs (Intel Xeon).", "ωB97X-D3(BJ) single points of a neutral and its cation, with the neutral's Hartree–Fock orbitals and G0W0 levels, in PySCF (15 atoms): 636 s on 16 vCPUs (AMD EPYC)."]}